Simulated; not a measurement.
{"formula": "Cd2SeS", "space_group": "P3m1", "property": "point defect", "of": {"defect": "Li on Cd's site", "site": ["Cd", "1a", 0, 0, 0]}, "method": {"name": "r²SCAN+rVV10 supercell at one k-point, searched from several starting structures in PBEsol, corrected for its size, and set against HSE06's band edges", "program": "VASP 6.6.1, with our DFT code for the band edges and the permittivity, and pydefect 0.10.1 for the correction", "known_error": "Twenty-four acceptors' levels were 0.26 eV from measured ones on average, and mostly too deep; formation energies were 0.5 eV off for Schottky and Frenkel pairs, nearly all in halides, and a like calculation of neutral oxygen vacancies was 0.8 eV off."}, "notes": ["Charges from +1 to −1 were calculated, in a supercell of 48 atoms whose images lie 10.9 Å apart. There, at one mean-value k-point, away from Γ, VASP relaxed eleven defect structures with PBEsol, and then, with r²SCAN+rVV10, the best at each charge that the defect held. A relaxation stops, often at its first step in the second functional, once it is predicted to gain under 4 meV more in the first or 8 meV in the second, and that gain is counted. One that runs out of steps may have up to 50 meV left. The size correction (after Kumagai and Oba) uses a static permittivity of 9.1 to 9.6 by axis. Of two sites it is on the one that is lowest at a charge of −1, by 0.08 eV in PBEsol. Its other charges were started only there, and on another site its levels may differ.", "Only the nearest neighbours are listed, so longer bonds may be left out.", "The remaining notes are on the crystal's structure and ground state.", "The gap in r²SCAN+rVV10 is typically 20 to 30% too narrow, by our tests."], "values": {"host_band_gap_eV": 1.73, "stable_charges": [0, -1], "transition_levels": [{"charges": "0/-1", "above_valence_band_eV": 0.12, "below_conduction_band_eV": 1.61, "kind": "shallow acceptor"}], "formation_energy_with_fermi_level_at_valence_band_top_eV": {"+1": 1.32, "0": 1.12, "-1": 1.24}, "formation_energy_with_fermi_level_in_mid_gap_eV": 0.37, "growth_for_these_energies": {"favours_the_defect": "most", "chemical_potentials_from_elements_at_0_K_eV": {"Li": -2.21, "Cd": -1.45}, "in_equilibrium_with": ["the phases into which the crystal would decompose, in its place", "elemental Se", "solid CdS from the Materials Project", "solid CdSe from the Materials Project", "solid Li₂S from the Materials Project"]}}, "structure": {"cell": {"a": 4.227, "c": 6.896}, "sites": [["Cd", "1a", 0, 0, 0], ["Cd", "1b", "1/3", "2/3", 0.4787], ["Se", "1a", 0, 0, 0.6162], ["S", "1b", "1/3", "2/3", 0.111]], "relaxed_in": "r²SCAN+rVV10", "starting_structure": "a calculated one from the Materials Project"}, "ground_state": {"method": "r²SCAN+rVV10", "program": "our DFT code", "energy_above_hull_meV_per_atom": 7, "magnetic_order": "none"}, "notes_on_the_results": {"notes": ["Aligned by the mean electrostatic potential, HSE06's valence-band top lies 0.30 eV below r²SCAN+rVV10's, and its conduction-band bottom 0.25 eV above r²SCAN+rVV10's, whose gap is 1.18 eV with the supercell's settings. Unless it is said below, a deep level stays put while those edges move, so its depth changes by that edge's shift.", "The level (0/−1) is shallow: no deeper state of its hole was found by a search that began in PBEsol, and a hydrogen-like model with a calculated band mass of 0.77 free-electron masses binds it by roughly 0.12 eV. No positive state was found to be stable in the gap (though the crossing (+1/−1) lies only 0.04 eV inside the valence band).", "At a charge of −1, it has 3 S at 2.49 Å and 1 Se at 2.59 Å, where Cd had 3 S at 2.56 Å and 1 Se at 2.65 Å.", "At a charge of +1 it or the atoms near it can rearrange, but the best such structure that was found misses being stable by 0.20 eV where it comes nearest: it has 3 S at 2.33 to 2.45 Å and 1 Se at 2.44 Å, where Cd had 3 S at 2.56 Å and 1 Se at 2.65 Å, and lies 0.4 Å off the site, and 2 S atoms have moved 1.1 Å off their sites, and two S have formed a bond of 2.11 Å.", "These energies put the crystal 7 meV per atom above its competing phases of other formulas, which is within the functional's error, so it is taken as level with them, which narrows the chemical potentials' range or fixes them.", "With the Fermi level less than 0.50 eV below the conduction-band bottom its energy is below zero, so it would form until it had pushed the Fermi level back."]}, "run_times": {"this_property": ["Our DFT code, r²SCAN single point, 2 runs (4 atoms): 7 s (144 k-points) and 11 s (450 k-points) on 4 vCPUs (AMD EPYC).", "Our DFT code, r²SCAN single point with band energies, 3 runs (4 atoms): from 7 s (144 k-points, bands at 3 k-points) to 11 s (240 k-points, bands at 4 k-points) on 4 vCPUs (AMD EPYC), summing to 28 s.", "Our DFT code, HSE06 single point (4 atoms, 196 k-points): 14 s on 16 vCPUs (AMD EPYC).", "Our DFT code, r²SCAN DFPT Γ-point phonons, permittivity and Born charges with their ground state (4 atoms, 243 k-points, further k-points of its own for the field's response): 39 s on 16 vCPUs (AMD EPYC).", "pydefect, finite-size charge corrections, 10 runs: 2 to 4 s each on 4 vCPUs (AMD EPYC), summing to 29 s.", "Its runs, timed or not, include those on the perfect crystal, and any on an element, but not those behind its hull of competing phases."]}}